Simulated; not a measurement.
{"formula": "SrRhPdSnSb", "space_group": "P4/nmm", "property": "band gap", "method": {"name": "HSE06, without phonons or spin–orbit coupling", "program": "dft", "known_error": "In our tests HSE06 closed several narrow gaps, of up to 0.3 eV, and an optical one of 0.75 eV. A zero can also be false where the real crystal has a lower symmetry."}, "structure": {"origin_choice": 2, "cell": {"a": 4.622, "c": 10.609}, "sites": [["Sr", "2c", 0.25, 0.25, 0.2425], ["Rh", "2c", 0.25, 0.25, 0.6242], ["Pd", "2a", 0.75, 0.25, 0], ["Sn", "2b", 0.75, 0.25, 0.5], ["Sb", "2c", 0.25, 0.25, 0.8672]], "relaxed_in": "r²SCAN", "starting_structure": "a calculated one from the Open Quantum Materials Database"}, "values": {"band_gap_eV": 0.0, "band_gap_with_spin_orbit_eV": null}, "ground_state": {"method": "r²SCAN", "program": "dft", "energy_above_hull_meV_per_atom": 19, "band_gap_eV": 0.0, "band_gap_with_spin_orbit_eV": 0.0, "magnetic_order": "none"}, "notes_on_the_results": {"notes": ["HSE06 with spin–orbit coupling wasn't run, since so plain a metal would have no gap with it either."]}, "run_times": {"this_property": ["HSE06 single point with band energies (10 atoms, 64 k-points, bands at 5 k-points): 56 s on 16 vCPUs (Intel Xeon)."]}}